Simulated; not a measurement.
{"material": "amorphous Hf₄₇Si₃₁Sr₁₆Al₆ oxide", "family": "amorphous high-κ oxides", "design": {"base": "Hf", "second": "Al", "second_percent": 6, "third": "Sr", "third_percent": 16, "fourth": "Si", "fourth_percent": 31, "nitrogen": 0}, "nominal_atomic_percent": {"Al": 2.14, "Hf": 16.73, "O": 64.41, "Si": 11.03, "Sr": 5.69}, "method": "One cell of this glass, which learned potentials quenched from the melt and DFT then relaxed. One cell's values scatter about the glass's. Springs kept the hot anions from pairing. So fast a quench leaves more disorder than a real glass has, and the composition may really crystallise or unmix. VASP then calculated the cells in r²SCAN+rVV10 at one k-point, without spin. A cell counts as relaxed if no force is over 0.15 eV/Å. A learned potential proposes how the ions follow a strain or a field, and directions in which it slides are pinned. That can leave one cell's modulus a fifth too high. The moduli are Voigt's averages, an upper bound. Neighbours are counted within 1.32 times the cation's usual distance to its three nearest anions, and their means are over the cations. The mean bond length averages each kind of bond's median. The formation energy is from the elements' crystals and molecules, whose runs had their own cutoff and k-meshes, with no correction. The electrons' responses are plain r²SCAN's. The spectrum is of independent electrons on a finer mesh, with the empty bands raised by HSE06's shift. Tauc's line is fitted where α is 30,000 to 200,000 per cm, and no gap is given where it ends well below the cells' lowest transitions. The index is at 633 nm, from ε∞ in a finite field, with that spectrum's dispersion.", "check_against_measurements": {"summary": "Against measurements on dense films and bulk glasses of oxides and oxynitrides, this method's mean error, and its root-mean-square error in a change, were: density 1% low and 5% (45 cases); Young's modulus 18% low and 21% (29 cases); index 1% high and 3% (34 cases); dielectric constant κ 3% low and 37% (76 cases); Tauc gap 13% low and 23% (31 cases, and 1 with no value). Over amorphous materials of all sorts, they were 1% high and 2% for 50 bond lengths, and 1% high and 13% for 53 coordination numbers. No formation energy or thermal conductivity was compared.", "properties": {"density": {"bar": "met", "least_change_taken_as_resolved": "12%"}, "Young's modulus": {"bar": "missed, with an error in a change of 21% (23% among films), against a bar of 11% and 64% for predicting no change", "least_change_taken_as_resolved": "26%"}, "refractive index": {"bar": "missed, with an error in a change of 4.1% among films, against a bar of 3.5% and 19% for predicting no change", "least_change_taken_as_resolved": "7%"}, "dielectric constant κ": {"bar": "missed, with an error in a change of 37% (45% among films), against a bar of 15% and 90% for predicting no change", "least_change_taken_as_resolved": "57%"}, "Tauc gap": {"bar": "missed, with an error in a change of 23%, against a bar of 9% and 39% for predicting no change", "least_change_taken_as_resolved": "26%"}, "mean bond length": {"bar": "missed, with an error in a change of 2.7% among films, against a bar of 2% and 22% for predicting no change", "least_change_taken_as_resolved": "4%"}, "mean coordination number": {"bar": "missed, with an error in a change of 13% (15% among films), against a bar of 10% and 69% for predicting no change", "least_change_taken_as_resolved": "17%"}}}, "atoms_in_the_cell": {"Al": 2, "Hf": 17, "O": 64, "Si": 11, "Sr": 5}, "density_g_per_cm3": 5.831, "youngs_modulus_gpa": 84.246, "mean_coordination": 5.6, "mean_bond_length_angstrom": 2.076, "formation_energy_ev_per_atom": -3.402, "static_dielectric_constant": 12.045, "refractive_index": 1.784, "tauc_gap_ev": 5.731, "bulk_modulus_gpa": 57.673, "shear_modulus_gpa": 33.523, "electronic_dielectric_constant": 3.114, "hse06_gap_between_levels_at_gamma_ev": 5.334, "failures": [], "structure_from_the_learned_potential": {"cubic_cell_side_angstrom": 11.191, "positions_angstrom": {"Al": [[9.589, 9.675, 9.158], [1.236, 1.543, 8.667]], "Hf": [[7.174, 7.956, 8.607], [7.311, 0.29, 6.877], [3.988, 6.154, 9.021], [4.747, 6.311, 5.882], [4.623, 9.666, 1.921], [11.062, 0.165, 5.346], [3.487, 6.804, 1.034], [4.4, 9.482, 6.927], [8.834, 2.392, 4.587], [6.308, 5.626, 0.033], [5.745, 1.149, 4.177], [7.972, 1.609, 1.577], [7.357, 9.008, 0.732], [4.369, 3.472, 1.947], [2.283, 4.771, 4.04], [8.311, 10.047, 3.88], [6.678, 0.359, 9.774]], "O": [[3.154, 8.447, 2.23], [0.437, 9.869, 1.33], [3.557, 5.329, 2.397], [8.984, 9.254, 2.044], [3.195, 9.778, 5.349], [0.008, 4.393, 7.763], [6.917, 1.76, 8.255], [10.343, 10.184, 3.943], [6.746, 2.023, 5.674], [6.641, 9.36, 9.975], [6.553, 9.555, 2.571], [8.302, 4.533, 0.331], [2.157, 0.811, 10.004], [2.635, 9.598, 8.015], [7.043, 6.767, 6.756], [0.129, 9.827, 8.822], [3.615, 3.147, 3.682], [9.052, 8.053, 8.774], [1.547, 6.47, 0.855], [8.389, 10.87, 8.596], [2.192, 2.923, 8.171], [5.387, 8.244, 5.357], [5.48, 7.84, 0.934], [8.01, 6.97, 0.412], [1.124, 0.458, 7.229], [5.935, 5.824, 4.358], [0.835, 6.233, 3.404], [3.753, 10.696, 0.435], [1.122, 4.087, 2.25], [7.006, 11.088, 0.577], [9.306, 2.969, 6.603], [7.964, 2.014, 10.724], [8.13, 8.298, 4.781], [9.399, 9.669, 10.917], [4.467, 7.592, 7.632], [8.256, 5.922, 2.736], [4.842, 4.877, 7.312], [6.475, 10.693, 5.073], [9.016, 0.274, 5.732], [5.389, 10.961, 7.855], [10.406, 5.79, 1.218], [3.263, 2.153, 0.856], [1.798, 4.113, 5.857], [4.058, 1.062, 5.483], [4.158, 11.11, 3.281], [10.773, 1.945, 4.49], [6.078, 6.543, 9.485], [9.723, 0.528, 1.383], [6.488, 4.054, 9.941], [4.85, 1.297, 10.069], [6.176, 4.698, 2.014], [7.721, 4.094, 4.47], [8.946, 3.924, 8.978], [0.508, 9.472, 6.173], [2.317, 5.538, 8.179], [3.3, 7.489, 10.286], [4.355, 5.212, 11.066], [7.82, 0.848, 3.481], [5.937, 2.1, 2.314], [9.07, 2.874, 2.577], [1.65, 0.294, 4.16], [10.76, 2.014, 8.79], [3.062, 6.345, 4.977], [6.972, 9.231, 7.028]], "Si": [[1.143, 10.006, 7.545], [7.014, 5.1, 3.423], [3.514, 0.993, 10.933], [3.161, 0.024, 4.614], [0.669, 5.615, 1.905], [6.951, 8.106, 5.81], [10.08, 10.145, 1.151], [10.096, 3.235, 7.986], [7.978, 3.53, 10.201], [1.602, 4.289, 7.449], [8.847, 5.823, 1.246]], "Sr": [[0.569, 1.735, 2.261], [1.189, 8.587, 3.846], [4.513, 2.238, 7.654], [7.236, 4.253, 7.024], [1.804, 9.344, 10.606]]}}, "structure_relaxed_by_dft": {"cubic_cell_side_angstrom": 11.144, "positions_angstrom": {"Al": [[9.558, 9.64, 9.115], [1.209, 1.531, 8.646]], "Hf": [[7.153, 7.921, 8.554], [7.279, 0.326, 6.848], [3.992, 6.152, 8.983], [4.717, 6.311, 5.852], [4.646, 9.663, 1.934], [11.012, 0.169, 5.298], [3.498, 6.786, 1.058], [4.443, 9.493, 6.84], [8.796, 2.385, 4.547], [6.289, 5.621, 0.044], [5.668, 1.234, 4.175], [7.887, 1.599, 1.561], [7.345, 8.939, 0.732], [4.346, 3.47, 1.918], [2.288, 4.717, 4.048], [8.274, 10.025, 3.846], [6.618, 0.336, 9.727]], "O": [[3.194, 8.429, 2.247], [0.459, 9.875, 1.303], [3.556, 5.312, 2.425], [8.968, 9.172, 2.04], [3.181, 9.693, 5.275], [11.136, 4.389, 7.74], [6.897, 1.787, 8.243], [10.315, 10.14, 3.893], [6.702, 2.063, 5.668], [6.623, 9.298, 9.932], [6.554, 9.482, 2.6], [8.227, 4.487, 0.298], [2.124, 0.794, 9.973], [2.666, 9.608, 7.942], [6.997, 6.747, 6.713], [0.144, 9.798, 8.781], [3.718, 3.113, 3.714], [9.033, 8.021, 8.71], [1.549, 6.468, 0.9], [8.35, 10.822, 8.55], [2.167, 2.924, 8.198], [5.372, 8.225, 5.288], [5.516, 7.739, 0.935], [8.033, 6.928, 0.368], [1.099, 0.482, 7.182], [5.917, 5.829, 4.332], [0.793, 6.121, 3.426], [3.732, 10.648, 0.439], [1.2, 4.016, 2.232], [6.886, 11.007, 0.605], [9.27, 2.932, 6.567], [7.907, 1.97, 10.668], [8.141, 8.297, 4.784], [9.347, 9.632, 10.869], [4.451, 7.596, 7.582], [8.236, 5.909, 2.695], [4.809, 4.873, 7.272], [6.366, 10.698, 5.086], [8.964, 0.282, 5.665], [5.401, 10.935, 7.887], [10.39, 5.627, 1.183], [3.202, 2.132, 0.882], [1.817, 4.069, 5.866], [4.007, 1.015, 5.531], [4.146, 11.106, 3.262], [10.728, 1.942, 4.416], [6.073, 6.494, 9.422], [9.628, 0.504, 1.41], [6.392, 4.015, 9.894], [4.813, 1.323, 10.05], [6.15, 4.675, 2.009], [7.697, 4.096, 4.45], [8.869, 3.909, 8.925], [0.506, 9.434, 6.134], [2.304, 5.543, 8.165], [3.326, 7.479, 10.269], [4.335, 5.18, 11.041], [7.724, 0.861, 3.475], [5.889, 2.1, 2.268], [8.992, 2.878, 2.534], [1.637, 0.297, 4.121], [10.692, 2.012, 8.798], [3.021, 6.33, 4.953], [6.915, 9.21, 6.986]], "Si": [[1.156, 9.98, 7.498], [6.996, 5.1, 3.398], [3.479, 0.987, 10.901], [3.138, 0.012, 4.592], [0.689, 5.537, 1.906], [6.929, 8.083, 5.765], [10.041, 10.09, 1.154], [10.038, 3.222, 7.961], [7.879, 3.478, 10.118], [1.592, 4.281, 7.453], [8.836, 5.754, 1.205]], "Sr": [[0.581, 1.665, 2.185], [1.218, 8.484, 3.881], [4.491, 2.272, 7.671], [7.203, 4.251, 6.971], [1.815, 9.297, 10.549]]}}, "run_times": ["melt and quench on the learned potential PET-MAD-S 1.6 (with VASP's single points, to correct its pressure), 6 runs (96 to 101 atoms): 4,798 to 8,527 s each on 4 vCPUs (AMD EPYC, Intel Xeon).", "r²SCAN+rVV10 relaxation in VASP, 6 runs (96 to 101 atoms): 364 to 1,098 s each on 16 vCPUs (AMD EPYC, Intel Xeon).", "r²SCAN response to a field in VASP, 4 runs (98 to 101 atoms): 1,013 to 2,589 s each on 16 vCPUs (AMD EPYC, Intel Xeon).", "r²SCAN+rVV10 force constants in VASP, 4 runs (98 to 101 atoms): 713 to 1,023 s each on 16 vCPUs (AMD EPYC, Intel Xeon).", "r²SCAN+rVV10 elastic constants in VASP, 6 runs (96 to 101 atoms): 932 to 1,690 s each on 16 vCPUs (AMD EPYC, Intel Xeon).", "HSE06 levels in VASP, 4 runs (98 to 101 atoms): 258 to 290 s each on 16 vCPUs (AMD EPYC, Intel Xeon).", "r²SCAN optical spectrum in VASP, 4 runs (98 to 101 atoms): 534 to 1,189 s each on 16 vCPUs (AMD EPYC)."]}